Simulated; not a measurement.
{"formula": "HgZnSe2", "space_group": "Pmn2_1", "property": "band gap", "method": {"name": "HSE06, without phonons or spin–orbit coupling, but for the values that name the coupling", "program": "dft"}, "notes": ["The change that spin–orbit coupling makes to the gap is from HSE06 made self-consistent with it.", "In our tests on 16 gaps under 4 eV, HSE06 with the coupling was 0.2 eV narrower than measured on average, and it can be 1 eV narrower in an ionic crystal."], "caution": "The crystal's structure or ground state is in some doubt; see the notes after the results.", "structure": {"cell": {"a": 4.126, "b": 7.275, "c": 6.785}, "sites": [["Hg", "2a", 0, 0.0999, 0], ["Zn", "2a", 0, 0.4208, 0.4967], ["Se", "2a", 0, 0.1036, 0.6089], ["Se", "2a", 0, 0.4406, 0.134]], "relaxed_in": "r²SCAN+rVV10", "starting_structure": "a calculated one from the Alexandria database"}, "values": {"band_gap_eV": 0.85, "gap_type": "direct", "valence_top_at": "Γ", "conduction_bottom_at": "Γ", "least_direct_gap_eV": 0.85, "band_gap_with_spin_orbit_eV": 0.78, "least_direct_gap_with_spin_orbit_eV": 0.78}, "ground_state": {"method": "r²SCAN+rVV10", "program": "dft", "energy_above_hull_meV_per_atom": 33, "band_gap_eV": 0.33, "band_gap_with_spin_orbit_eV": 0.28, "magnetic_order": "none"}, "notes_on_the_results": {"notes": ["The coupling changes the ground state's gap, and its direct gaps on average, by so little that the bands are taken not to be inverted by it.", "The remaining notes are on the crystal's structure and ground state.", "Another structure of this formula, one from Alexandria in space group I-42d, lies 17 meV per atom below the crystal."], "on_the_method": {"known_error": "In our tests on 27 semiconductors to which it gave under 1 eV, HSE06 missed the measured gap by 0.2 eV on average."}}, "run_times": {"this_property": ["HSE06 single point with band energies, 2 runs (8 atoms, bands at 2 k-points): 23 s (54 k-points) and 48 s (108 k-points) on 16 vCPUs (AMD EPYC).", "HSE06+SOC single point (8 atoms, 54 k-points): 2.0 min on 16 vCPUs (AMD EPYC).", "HSE06+SOC single point with band energies (8 atoms, 54 k-points, bands at 4 k-points): 2.9 min on 32 vCPUs (AMD EPYC).", "Together these used 2.4 vCPU-hours."]}}